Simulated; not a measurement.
{"formula": "Mg3Bi2", "space_group": "P-3m1", "property": "the elastic constants, and the bulk, shear and Young's moduli", "method": {"name": "small strains, starting from the crystal as relaxed in vdW-DF2", "program": "VASP 6.6.1", "run_in": "vdW-DF2", "as_run": ["VASP strained the relaxed crystal, in vdW-DF2."], "by_quantity": ["elastic constant C₁₁, elastic constant C₁₂, elastic constant C₁₃, elastic constant C₃₃, elastic constant C₄₄, elastic constant C₆₆: vdW-DF2; from a calculation that gave no moduli"], "in_general": "The cell is strained slightly along each independent direction, its atoms are relaxed, and the elastic constants are read from the stresses, in the ground state's own method and magnetic order. The moduli are Hill's means for a dense polycrystal at 0 K. They say how a perfect crystal gives at first, and nothing of when it yields or breaks. Our DFT code, VASP or ABINIT gives the forces and stresses, and our own scripts fit the constants to them. Outside our DFT code they also relax the atoms, and they correct VASP's stress for its cutoff."}, "notes": ["VASP strained the relaxed crystal, in vdW-DF2."], "caution": "Some of these results are doubtful; see the notes after them.", "structure": {"cell": {"a": 4.799, "c": 7.743}, "sites": [["Mg", "1a", 0, 0, 0], ["Mg", "2d", "1/3", "2/3", 0.3746], ["Bi", "2d", "1/3", "2/3", 0.7722]], "relaxed_in": "vdW-DF2", "starting_structure": "a calculated one from the Materials Project"}, "values": {"bulk_modulus_in_GPa": null, "shear_modulus_in_GPa": null, "Young's_modulus_in_GPa": null}, "notes_on_the_results": {"notes": ["Elastic constants in GPa (atoms relaxed under strains of about 2%, x along a and y in the plane of a and b): C₁₁ = 48.9, C₁₂ = 25.5, C₁₃ = 12.1, C₃₃ = 54.8, C₄₄ = 3.0, C₁₄ = −7.5.", "The crystal is mechanically unstable, and has no moduli: a strain in the proportions ε₁ = 0.3, ε₂ = −0.3, ε₄ = 1 lowers its energy. That strain's stiffness is so near zero that a small error could reverse this."], "on_the_method": {"caveats": ["The crystal is mechanically unstable, and has no moduli: a strain in the proportions ε₁ = 0.3, ε₂ = −0.3, ε₄ = 1 lowers its energy. That strain's stiffness is so near zero that a small error could reverse this."]}}, "run_times": {"this_calculation": ["The learned potential PET-OMat, finite-difference Hessian to precondition DFT's relaxation, 4 runs (5 atoms): 10 to 11 s each on 4 vCPUs (AMD EPYC), summing to 41 s.", "VASP, vdW-DF2 relaxation in a fixed cell for the elastic constants, 4 runs (5 atoms, 1,764 k-points, 3 steps): 8.7 to 12 min each on 16 vCPUs (AMD EPYC), summing to 41 min.", "Together these used 11 vCPU-hours."]}}